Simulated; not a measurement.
{"formula": "CdGa2TeSe3", "space_group": "P1", "property": "Bader charges", "method": {"name": "r²SCAN+rVV10, with Bader's analysis of the density", "program": "our DFT code", "known_error": "In our tests on over 100 crystals, our DFT code's and VASP's mean charges of an element differed by 0.01 e in the median, and by about 0.3 e at most, in perchlorates, where our DFT code's match a calculation with all the electrons."}, "notes": ["A Bader charge is not an oxidation state: in a salt it's usually smaller, and in an alloy it also counts how the atoms share the space.", "Our own script averages the atoms' charges, and gives any maximum of the density on a bond between two like atoms of a non-metal or metalloid to those atoms.", "The values leave out spin–orbit coupling.", "The remaining notes are on the crystal's structure and ground state.", "The gap in r²SCAN+rVV10 is typically 20 to 30% too narrow, by our tests.", "With spin–orbit coupling a gap in r²SCAN+rVV10 is usually too narrow, so it needn't be nearer the real one than the gap without."], "values": {"mean_charges_e": {"Cd": 0.74, "Ga": 0.98, "Te": -0.46, "Se": -0.74}, "mean_basin_volumes_Å3": {"Cd": 22.1, "Ga": 15.5, "Te": 38.7, "Se": 32.7}}, "structure": {"cell": {"a": 5.832, "b": 5.925, "c": 6.81, "alpha": 114.19, "beta": 114.53, "gamma": 91.21}, "sites": [["Cd", "1a", 0, 0, 0], ["Ga", "1a", 0.5186, 0.4868, 1.0027], ["Ga", "1a", 0.7751, 0.2605, 0.514], ["Te", "1a", 0.4035, 0.8564, 0.2939], ["Se", "1a", 0.1476, 0.1279, 0.7324], ["Se", "1a", 0.6076, 0.593, 0.7304], ["Se", "1a", 0.8932, 0.4056, 0.2765]], "relaxed_in": "r²SCAN+rVV10", "starting_structure": "a calculated one from the Open Quantum Materials Database"}, "ground_state": {"method": "r²SCAN+rVV10", "program": "our DFT code", "energy_above_hull_meV_per_atom": 10, "magnetic_order": "none"}, "run_times": {"this_property": ["Our DFT code, r²SCAN+rVV10 single point with Bader charges (7 atoms, 252 k-points): 33 s on 16 vCPUs (Intel Xeon)."]}}